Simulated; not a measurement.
{"formula": "YAlSi", "space_group": "Cmcm", "property": "relaxed structure and formation energy", "method": {"name": "r²SCAN", "program": "dft", "known_error": "On alloys and other crystals with few anions or none in our tests, it missed measured formation enthalpies by 0.05 eV per atom and volumes by 1.5% on average."}, "notes": ["A learned potential took the relaxation's first steps, and DFT finished it. No distortion of lower symmetry was looked for, except any that an order of spins or orbitals brings, so the crystal may be unstable against one.", "The hull is built from a list of measured and predicted phases of these elements, in the same method. Most of those were relaxed by a learned potential and then loosely by DFT, which in a few left the potential's cell as it was.", "In our tests the cohesive energies of 22 transition metals missed by 0.4 eV per atom on average, and a compound carries its elements' errors in proportion.", "The states at the Fermi level are averaged over about 0.1 eV.", "The formation energy is relative to hcp Y (ferromagnetic in r²SCAN, unlike the real metal; the moments lower it by about 40 meV per atom), fcc Al and diamond Si."], "structure": {"cell": {"a": 3.986, "b": 10.328, "c": 5.709}, "sites": [["Y", "4c", 0, 0.3052, 0.25], ["Al", "4a", 0, 0, 0], ["Si", "4c", 0, 0.5985, 0.25]], "relaxed_in": "r²SCAN", "before_relaxation": {"source": "a measured one from the Crystallography Open Database", "space_group": "Cmcm", "cell": {"a": 3.995, "b": 10.298, "c": 5.708}, "sites": [["Y", "4c", 0, 0.3058, 0.25], ["Al", "4a", 0, 0, 0], ["Si", "4c", 0, 0.5992, 0.25]]}}, "values": {"formation_energy_eV_per_atom": -0.667, "energy_above_hull_meV_per_atom": 0, "cohesive_energy_eV_per_atom": 4.79, "band_gap_eV": 0.0, "states_at_fermi_level_per_eV_per_atom": 0.28, "unenhanced_sommerfeld_coefficient_mJ_per_K2_per_mol_of_atoms": 0.66, "density_g_per_cm3": 4.07, "volume_Å3_per_atom": 19.58, "magnetic_order": "none", "dimensions_of_bonding": 3, "is_polar": false, "nearest_neighbours_Å": {"Al–Si": 2.65, "Y–Si": 2.92}, "neighbours": {"Y": "5 Si (2 at 2.92, 2 at 3.02 and 1 at 3.03 Å), 6 Al (4 at 3.17 and 2 at 3.46 Å) and 4 Y at 3.66 Å", "Al": "4 Si at 2.65 Å, 2 Al at 2.85 Å and 6 Y (4 at 3.17 and 2 at 3.46 Å)", "Si": "4 Al at 2.65 Å and 5 Y (2 at 2.92, 2 at 3.02 and 1 at 3.03 Å)"}, "shortest_distances_of_other_pairs_Å": {"Si–Si": 3.51}, "lowest_mixture_of_other_formulas": [{"formula": "Y2Al3Si2", "space_group": "C2/m", "share_of_atoms": 0.583, "formation_energy_eV_per_atom": -0.575, "structure_is_from": "the Materials Project"}, {"formula": "Y2AlSi2", "space_group": "Immm", "share_of_atoms": 0.417, "formation_energy_eV_per_atom": -0.774, "structure_is_from": "the Materials Project"}], "energy_above_that_mixture_meV_per_atom": -10}, "measured": ["Measured at an unlisted temperature: a = 3.995 Å, b = 10.298 Å and c = 5.708 Å (Journal of Alloys and Compounds 367, 162, 2004; COD 1533018). The relaxed volume is 0.1% larger. In the measured cell, the relaxed fractional coordinates put every atom within 0.01 Å of its measured place.", "Measured: volume 19.57 Å³/atom (diffraction)."], "notes_on_the_results": {"notes": ["Another structure of this formula, one built by analogy with a form of GdAlSi, in space group I4_1md, lies 1 meV per atom below the crystal, which counts as a tie, and its volume is about 4% larger.", "The relaxed crystal is itself among the listed phases, one from the Materials Project, and the Materials Project or the COD lists a sample in its space group.", "No lower state came from starting with parallel spins.", "Its electrons could fill whole bands, but these overlap the next by at least 1.55 eV."]}, "run_times": {"relaxation_and_ground_state": ["r²SCAN single point, 5 runs (6 atoms): from 3 s (300 k-points, light settings) to 17 s (300 k-points, spin-polarised, light settings) on 4 vCPUs, summing to 47 s.", "r²SCAN relaxation (6 atoms, 320 k-points, 6 steps): 19 s on 4 vCPUs (Intel Xeon 6975P-C).", "r²SCAN single point with band energies (6 atoms, 384 k-points, bands at 330 k-points): 11 s on 4 vCPUs (Intel Xeon 6975P-C).", "Together these used 5.1 vCPU-minutes."]}}